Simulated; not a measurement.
{"formula": "Mg2Pd5Pt4", "space_group": "P-1", "property": "electric field gradients and quadrupole couplings", "method": {"name": "r²SCAN", "program": "our DFT code", "known_error": "These runs use's own PAW data, which differ from the ground state's."}, "notes": ["The gradients are for atoms at rest. Vzz is the tensor's principal value of largest size. A coupling is the size of eQVzz/h, for the isotope's tabulated quadrupole moment Q (Stone, IAEA, INDC(NDS)-0833, 2021). A site's number counts its element's sites in the structure's order.", "Spin–orbit coupling is left out, which can move the gradients at and beside Pt. In our tests it moved some heavy elements' by next to nothing, and Bi's in Bi₂Se₃ by over half."], "caution": "Some of these results are doubtful; see the notes after them.", "structure": {"cell": {"a": 4.775, "b": 4.85, "c": 7.376, "alpha": 89.53, "beta": 83.91, "gamma": 80.12}, "sites": [["Mg", "2i", 0.4517, 0.0973, 0.1961], ["Pd", "1a", 0, 0, 0], ["Pd", "2i", 0.0942, 0.8157, 0.6298], ["Pd", "2i", 0.3611, 0.2784, 0.5529], ["Pt", "2i", 0.1805, 0.6396, 0.2665], ["Pt", "2i", 0.274, 0.4486, 0.9151]], "relaxed_in": "r²SCAN", "starting_structure": "a calculated one from the Alexandria database"}, "values": {"sites": {"Mg": {"Vzz_1e21_V_per_m2": -0.7, "asymmetry": 0.62, "isotope": "25Mg", "quadrupole_coupling_size_MHz": 3.35, "highest_NQR_line_MHz": 0.944}, "Pd1": {"Vzz_1e21_V_per_m2": 4.75, "asymmetry": 0.73, "isotope": "105Pd", "quadrupole_coupling_size_MHz": 75.9, "highest_NQR_line_MHz": 21.0}, "Pd2": {"Vzz_1e21_V_per_m2": 1.51, "asymmetry": 0.79, "isotope": "105Pd", "quadrupole_coupling_size_MHz": 24.1, "highest_NQR_line_MHz": 6.58}, "Pd3": {"Vzz_1e21_V_per_m2": 1.52, "asymmetry": 0.51, "isotope": "105Pd", "quadrupole_coupling_size_MHz": 24.3, "highest_NQR_line_MHz": 6.97}, "Pt1": {"Vzz_1e21_V_per_m2": 1.56, "asymmetry": 0.6, "Vzz_axis": "at 39° to its shortest bond (to Pt)"}, "Pt2": {"Vzz_1e21_V_per_m2": 2.16, "asymmetry": 0.66, "Vzz_axis": "at 45° to its shortest bond (to Pt)"}}}, "ground_state": {"method": "r²SCAN", "program": "our DFT code", "energy_above_hull_meV_per_atom": 33, "magnetic_order": "none"}, "notes_on_the_results": {"notes": ["At Pt1, a coarser mesh of k-points changes the gradient by 6%.", "At Pt2, a coarser mesh of k-points changes the gradient by 6%.", "By Löwdin's projections in our DFT code, Pt1's d orbitals hold 9.08 electrons, and dxy + dx²−y² − (dxz + dyz)/2 − dz² is 0.00, with z along the axis of Vzz; Pt2's d orbitals hold 9.10 electrons, and dxy + dx²−y² − (dxz + dyz)/2 − dz² is −0.05, with z along the axis of Vzz. These counts move charge from anions to cations, so they compare only between sites with like neighbours, and to about 0.03 electron. A positive imbalance makes Vzz more positive, but uneven p orbitals, which aren't counted, often outweigh it.", "The gradient at Pd1, Pd2, Pd3, Pt1 and Pt2 is what is left of large parts that cancel. In our repeats of gradients over 0.3 × 10²¹ V/m² that passed our other checks, our DFT code's and VASP's sizes differed by over a quarter at 3 of 36 sites of Pd.", "At Mg, Pd1, Pd2 and Pd3, a coarser mesh of k-points may change the gradient by up to a quarter, or by 0.04 × 10²¹ V/m² where it is small.", "We haven't compared a gradient at Pt1 and Pt2 with measurement, so the known error doesn't cover it."]}, "run_times": {"this_property": ["Our DFT code, r²SCAN single point with electric field gradients (11 atoms, 1,144 k-points): 68 s on 16 vCPUs (Intel Xeon).", "Our DFT code, r²SCAN single point with electric field gradients on a coarser k-mesh as a check (11 atoms, 540 k-points): 78 s on 4 vCPUs (Intel Xeon).", "Our DFT code, r²SCAN single point (11 atoms, 540 k-points): 44 s on 16 vCPUs (AMD EPYC).", "Together these used 35 vCPU-minutes."]}}